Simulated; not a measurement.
{"what": "Modifying a surface, as before an etch: OH replaced by F, on a rearranged form of amorphous Ta₂O₅ with OH", "coverage": "4 exchanges in the cell, which is 3.1 per nm²", "series": "The coverage changes, through 1, 2, 3 and 4 in the cell.", "method": "Plane-wave PAW DFT in our DFT code, with a smooth cutoff centred on 570 eV, a Γ-centred 2×2 mesh, a dipole correction, and Gaussian smearing of 0.02 eV, extrapolated to zero. Slabs and gases were relaxed in r²SCAN+rVV10. RPBE, rev-vdW-DF2 and HSE06 are single points on the r²SCAN+rVV10 structures and lattice, and of those only rev-vdW-DF2 has dispersion. The cell keeps the untreated lattice, so a modified layer can be strained. Energies have no zero-point, thermal or spin–orbit terms, and none is a barrier. Each slab's energy had a search for lower electronic states, spin-polarised ones included (a lighter one in HSE06). Each gas is the lowest of a few shapes, in each functional's own lowest spin, which needn't be the measured ground state.", "starting_surface": "Ta₂₄H₁₂O₆₆, over 127.0 Å². The slab was cut from a glass that the learned potential PET-MAD-S 1.6 quenched from the melt, and that r²SCAN+rVV10 relaxed to zero stress. Its lower part is held, and carries three split water molecules. That potential placed the water, and annealed the slab, and r²SCAN+rVV10 then chose among several forms. This is one patch of 1.3 nm² of one glass, whose sites differ from each other and from other patches'. All that, and any count in its name, describes the surface as it was first made. A further search with nothing added, on learned potentials and then in DFT, found a rearranged form, which is the start here. Its energy against the first, in eV a cell, is -1.00 in r²SCAN+rVV10, -0.46 in RPBE and -0.94 in rev-vdW-DF2. Back bonds broken: 5 Ta–O. New ones: 2 Ta–O. It has 2 fewer OH and 1 more H₂O. Some H has gone into the slab, down to 3.2 Å under the first form's top cation. Atoms other than H, N, O, S and halogens that lie over 1.2 Å from the first places that they best match: 1 Ta (up to 2.4 Å). A real surface needn't have this form.", "search": "Basin hopping with short anneals, on the learned potentials PET-MAD-XS and PET-MAD-S (1.6), which have no spin, tried 5,386 structures, with the added atoms on the surface, in its bonds and beneath it. From the lowest, 200 more were tried on another learned potential. The lowest from a search that began on the surface as it was first made was a start and a candidate too. The lowest structures at a neighbouring coverage (after a further search) and with other added elements were also tried here, first on a learned potential. The surface's own atoms could move, but none was added or lost beyond the exchange, which fixes only the net composition. A structure didn't count if a molecule had come off (but for a hydride that hydrogen bonds hold), if two like added atoms had bonded, if one lay among the held atoms, or if it stood over 6 Å above the starting top. DFT calculated 20 of them and relaxed 6, with PET-MAD-S choosing the optimiser's steps. The lowest in this cell needn't be the real surface's form, nor one that it can reach.", "known_errors": "This surface's values haven't been checked against measurements. On elemental metals, r²SCAN+rVV10 overbound 14 measured adatoms by a mean 12% of their bonds (0.41 eV), and RPBE erred by 5%. Against nine measured enthalpies of reactions among main-group gases, the bare electronic energies were off by a mean 2% (0.16 eV) in r²SCAN+rVV10, 8% in RPBE, 5% in rev-vdW-DF2 and 2% in HSE06. Against four of tungsten's fluorides, which also lack spin–orbit coupling, r²SCAN+rVV10 overbound by a mean 7% (0.9 eV). Removal energies haven't been checked against measurements, and aren't etch rates. They can jump by several eV between coverages, with how well the hole heals. Of about 1,600 whose remaining atoms another calculation also reached, a fifth were over 10% lower with the rest in its lowest known form. RPBE's removal energies can be far below the others'. In one test each on Si, TiN and HfO₂, relaxing the slabs in RPBE at its own volume raised them by 1, 5 and 19% (up to 0.65 eV), which closed under a fifth of that difference. A second search, twice as hard and from another seed, ended over 0.05 eV a cell above or below the first in 3 of 78 plain overlayers, and in 33 of 76 rebuilt layers. Those 33 differed by a median 3% of the mean reaction energy (0.04 eV), and four by over 10%. On the same structures and one k-point, VASP differed from our DFT code by a mean 0.7% in both 173 reaction energies (0.01 eV) and 100 removal energies (0.03 eV). Lower structures can still have been missed. A rebuilt layer's shift of levels depends on the structure that its search ended in, which all the methods share. In 76 such layers a second search moved it by a mean 22% (0.24 eV) in r²SCAN+rVV10, and by up to 2 eV, with a change of sign. It moved 78 plain overlayers' shifts by a mean 4%, and seven of those by 0.05 to 0.5 eV.", "lowest_structure_in_r²SCAN+rVV10": "Back bonds broken in the cell, besides those of the atoms that were exchanged: 0. Added atoms that lie beneath a neighbour: 1.", "reaction_energies_eV (negative is downhill)": [{"reaction": "OH(surface) + HF(g) → F(surface) + H₂O(g)", "mean_from_the_starting_surface": {"r²SCAN+rVV10": -0.42, "RPBE": -0.54, "rev-vdW-DF2": -0.4, "HSE06": -0.46}, "methods_on_its_sign": "they agree", "mean_from_3_to_4_in_the_cell": {"r²SCAN+rVV10": -0.31, "RPBE": -0.53, "rev-vdW-DF2": -0.3, "HSE06": -0.4}}, {"reaction": "OH(surface) + 1/2 F₂(g) → F(surface) + 1/2 O₂(g) + 1/2 H₂(g)", "mean_from_the_starting_surface": {"r²SCAN+rVV10": -0.75, "RPBE": -0.88, "rev-vdW-DF2": -0.68, "HSE06": -0.75}, "methods_on_its_sign": "they agree"}], "the_modified_layer": {"about": "All in r²SCAN+rVV10, as means over each group. For the surface's own atoms, two numbers are the values before and after the modification. Bonds are judged by distance. A back bond joins two of the starting surface's atoms, other than H and terminal groups, and counts as broken once it's 25% longer or another atom has gone into it. ICOHP (more negative for a stronger covalent bond, and not a bond energy) and the bond order ICOBI come from our DFT code's own, still provisional projection, and compare only between bonds of the same elements. Bader's charges are left out where their basins are in doubt. Löwdin's depend on the projection, and show only trends.", "added_atoms": [{"atoms": "3 F, bonded to 1 Ta", "height_over_those_Å": 1.24, "Bader_charge_e": -0.69, "Löwdin_charge_e": -0.44, "F–Ta": {"length_Å": 1.906, "range_Å": [1.87, 1.94], "ICOHP_eV": -6.45, "ICOBI": 0.74}}, {"atoms": "1 F, bonded to 1 Ta, with at least one of those over 0.6 Å above it", "height_over_those_Å": -1.17, "Bader_charge_e": -0.7, "Löwdin_charge_e": -0.46, "F–Ta": {"length_Å": 1.914, "ICOHP_eV": -6.22, "ICOBI": 0.72}}], "lowest_and_highest_added_atom_over_the_starting_top_Å": [-5.33, -0.44], "mean_distance_to_the_nearest_like_added_atom_Å": {"F": 3.79}, "the_surface's_atoms": [{"atoms": "2 Ta, bonded to 1 F of the added atoms", "rise_Å": 0.02, "Bader_charge_e": [3.03, 3.07], "change_of_Löwdin_charge_e": 0.07, "back_bonds_an_atom": {"before": 5.0, "kept": 5.0}, "kept_back_bonds": {"to": "O", "length_Å": [2.026, 2.01], "ICOHP_eV": [-5.81, -6.0], "ICOBI": [0.713, 0.744]}}, {"atoms": "1 Ta, bonded to 2 F of the added atoms", "rise_Å": 0.01, "Bader_charge_e": [3.09, 3.16], "change_of_Löwdin_charge_e": 0.11, "back_bonds_an_atom": {"before": 4.0, "kept": 4.0}, "kept_back_bonds": {"to": "O", "length_Å": [1.994, 1.984], "ICOHP_eV": [-5.85, -5.95], "ICOBI": [0.702, 0.725]}}], "broken_back_bonds_in_the_cell": 0}, "levels_eV": {"about": "The edges are the highest filled and lowest empty levels on the mesh, from the vacuum over the top face. The whole slab's are often states of its untreated back, so the upper half's take only levels with a third or more of their weight above about the starting slab's middle, and can jump by 1 eV or more as a level crosses that share. They are a thin slab's, which may be surface states, and aren't the bulk's ionisation energy or electron affinity.", "edges": {"r²SCAN+rVV10": {"before": {"whole_slab": [-7.5, -3.76], "upper_half": [-7.5, -3.62]}, "after": {"whole_slab": [-8.2, -4.49], "upper_half": [-8.2, -4.34]}}, "HSE06": {"before": {"whole_slab": [-8.31, -3.5], "upper_half": [-8.31, -3.35]}, "after": {"whole_slab": [-9.02, -4.24], "upper_half": [-9.02, -4.07]}}}, "rise_of_the_vacuum_level_over_the_held_atoms'_potential": {"r²SCAN+rVV10": 0.73, "RPBE": 0.7, "rev-vdW-DF2": 0.72, "HSE06": 0.73}}, "other_structures": {"others_that_r²SCAN+rVV10_relaxed_to_within_0.01_to_0.2_eV_a_cell": 0, "some_with_other_sites_or_bonds (which needn't be the next lowest)": [{"r²SCAN+rVV10_energy_above_this_one_eV_a_cell": 0.7, "added_atoms": "4 F bonded to 1 Ta. Broken bonds of the surface's own: 0."}]}, "structure": {"about": "Relaxed in r²SCAN+rVV10, in Cartesian Å, and without its 35 deepest atoms.", "cell": [[11.128, 0.0, 0.0], [-0.443, 11.412, 0.0], [0.0, 0.0, 32.0]], "added": ["F 5.05 0.12 14.11", "F 6.97 10.64 13.62", "F 0.90 11.15 11.33", "F 5.71 2.28 9.22"], "others": ["H 8.39 11.00 12.77", "Ta 5.39 10.93 12.52", "O 4.64 9.13 12.47", "H 9.81 11.23 12.03", "O 8.85 11.27 11.94", "O 6.61 1.27 11.85", "O 4.24 0.02 11.49", "O 5.69 6.81 11.43", "O 8.44 6.02 11.25", "O 6.52 10.18 11.06", "Ta 4.19 8.04 10.99", "O 0.24 6.66 10.98", "O 6.58 4.01 10.98", "O 3.04 6.45 10.94", "O 8.95 8.74 10.84", "O 2.60 9.09 10.71", "O 9.13 2.88 10.58", "Ta 6.76 5.75 10.40", "Ta 7.22 2.22 10.39", "Ta 2.48 10.94 10.29", "Ta 9.65 7.12 10.21", "Ta 8.08 10.35 10.08", "Ta 1.59 5.79 9.97", "O 0.84 3.92 9.91", "O 2.60 1.44 9.75", "O 9.87 11.08 9.63", "O 7.88 0.69 9.48", "O 4.86 8.58 9.34", "O 10.05 5.39 9.14", "Ta 10.03 3.56 9.09", "O 3.06 4.40 9.08", "O 7.83 6.86 9.00", "O 5.50 5.58 8.85", "O 3.74 10.84 8.76", "O 10.45 8.04 8.72", "O 1.11 10.19 8.69", "O 0.09 2.02 8.68", "Ta 2.01 2.76 8.63", "O 7.95 3.54 8.59", "O 1.48 6.76 8.44", "O 7.72 9.44 8.42", "Ta 0.14 0.04 8.13", "Ta 4.36 9.51 7.62", "Ta 4.41 4.68 7.61", "Ta 0.80 8.48 7.56", "O 2.81 8.55 7.39", "Ta 7.49 7.90 7.37", "O 1.76 1.00 7.23", "O 1.22 3.88 7.19", "O 3.56 2.83 7.17", "O 9.65 0.66 7.04", "O 10.44 9.96 7.01", "O 5.70 8.03 6.97", "O 9.86 3.81 6.90", "Ta 7.89 4.03 6.81", "O 5.81 10.59 6.65", "O 5.95 4.17 6.62", "O 8.09 5.99 6.47", "O 3.65 5.79 6.38"]}, "run_times": ["r²SCAN+rVV10 relaxation of the starting surface in our DFT code, with other functionals' single points, 2 runs (102 atoms): 768 to 1,795 s each on 16 vCPUs (AMD EPYC, AMD EPYC 9755).", "r²SCAN+rVV10 relaxations of a gas in our DFT code, with other functionals' single points, 5 runs (2 to 3 atoms): 29 to 1,851 s each on 8 vCPUs (AMD EPYC).", "r²SCAN+rVV10 relaxations with the treatment undone, in our DFT code (102 atoms): 732 s on 16 vCPUs (AMD EPYC 9755).", "HSE06 single points in our DFT code, from r²SCAN+rVV10's states, 2 runs (98 to 102 atoms): 61 to 68 s each on one H100.", "basin hopping on the learned potentials PET-MAD-XS and PET-MAD-S (1.6), 3 runs (98 atoms): 975 to 1,244 s each on 16 vCPUs (AMD EPYC).", "random changes to structures, with no calculation: 7 s on 4 vCPUs (AMD EPYC).", "relaxations with a learned potential, and not DFT, 6 runs (98 atoms): 1 to 39 s each on one shared H100.", "r²SCAN+rVV10 relaxations of a coverage's candidates in our DFT code, with other functionals' single points (98 atoms): 6,043 s on 16 vCPUs (Intel Xeon Platinum 8488C).", "a look for atoms to remove, on the learned potential PET-MAD-S (1.6): 1 s on 16 vCPUs (AMD EPYC 9755)."]}